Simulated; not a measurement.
{"formula": "C18H14O", "space_group": "P2_1", "property": "relaxed structure and formation energy", "method": {"name": "r²SCAN+rVV10", "program": "dft", "known_error": "On molecular and organic crystals with hydrogen in our tests, none with a Hubbard U, it put 14 formation energies 0.1 eV per atom below their measured enthalpies, and made volumes 5% too small, on average. Its competing phases and elements may have used any of our builds. Put on one zero, their energies agreed within 0.13 meV per atom in nine of ten, but about one magnetic run in fifty ended in another state."}, "notes": ["The hull is built from a list of measured and predicted phases of these elements, in the same method. Most of those were relaxed by a learned potential and then loosely by DFT, which in a few left the potential's cell as it was.", "The formation energy leaves out zero-point energy, which matters with so much hydrogen.", "The cohesive energy is relative to free atoms, and not to free molecules.", "An organic compound can lie far above the hull and still keep, since its bonds change only over high barriers.", "The groups are judged by their atoms' distances, and leave out bonds to metals.", "A label such as C1 counts that element's sites, in the structure's order.", "The formation energy is relative to graphite, H₂ molecules and O₂ molecules.", "Our list of phases has no other structure of this formula, so none was compared.", "In a crystal of molecules, the gap in r²SCAN+rVV10 was typically 35 to 45% narrower than by G₀W₀ in our tests."], "values": {"formation_energy_eV_per_atom": 0.065, "energy_above_hull_meV_per_atom": 279, "cohesive_energy_eV_per_atom": 5.22, "band_gap_eV": 2.67, "gap_is_direct": false, "least_direct_gap_eV": 2.9, "density_g_per_cm3": 1.25, "volume_Å3_per_atom": 9.89, "magnetic_order": "none", "covalent_groups_of_non_metals_per_formula_unit": {"C18H14O": 1}, "dimensions_of_bonding": 0, "is_polar": true, "nearest_neighbours_Å": {"H–O": 0.99, "C–H": 1.07, "C–C": 1.21}, "neighbours": {"C1": "3 C (1 at 1.39, 1 at 1.41 and 1 at 1.51 Å)", "C2 and C12": "3 C at 1.40 to 1.41 Å", "C3, C5, C7, C8, C13, C15, C16, C17 and C18": "1 H at 1.08 to 1.09 Å and 2 C at 1.39 to 1.41 Å (C–C–C 120 to 121°)", "C4": "1 H at 1.09 Å, 1 O at 1.42 Å and 2 C at 1.51 and 1.55 Å", "C6, C10 and C11": "2 C (1 at 1.21 and 1 at 1.41 to 1.45 Å) (176 to 178° apart)", "C9": "2 H at 1.09 and 1.10 Å (107° apart) and 2 C at 1.45 and 1.55 Å (C–C–C 113°)", "C14": "1 H at 1.07 Å and 1 C at 1.21 Å", "H1": "1 O at 0.99 Å, facing 1 O at 1.68 Å (O–H···O 177°)", "H2, H3, H4, H5, H6, H7, H8, H9, H10, H11, H12, H13 and H14": "1 C at 1.07 to 1.10 Å", "O": "1 H at 0.99 Å and 1 C at 1.42 Å"}, "lowest_mixture_of_other_formulas": [{"formula": "CH4", "space_group": "I-43m", "share_of_atoms": 0.455, "formation_energy_eV_per_atom": -0.258, "structure_is_from": "the Materials Project"}, {"formula": "C", "share_of_atoms": 0.455}, {"formula": "H2O", "space_group": "R-3", "share_of_atoms": 0.091, "formation_energy_eV_per_atom": -1.067, "structure_is_from": "the Materials Project"}], "energy_above_that_mixture_meV_per_atom": 279}, "structure": {"cell": {"a": 10.306, "b": 4.701, "c": 13.619, "beta": 98.23}, "sites": [["C", "2a", 0.0074, 0.0098, 0.218], ["C", "2a", 0.028, 0.4492, 0.6878], ["C", "2a", 0.0394, 0.0821, 0.3966], ["C", "2a", 0.0657, 0.3602, 0.8712], ["C", "2a", 0.107, 0.2041, 0.2104], ["C", "2a", 0.1303, 0.255, 0.6787], ["C", "2a", 0.1383, 0.2758, 0.3876], ["C", "2a", 0.1714, 0.3393, 0.2946], ["C", "2a", 0.2024, 0.4966, 0.9006], ["C", "2a", 0.2199, 0.0905, 0.6738], ["C", "2a", 0.2939, 0.3085, 0.9596], ["C", "2a", 0.3213, 0.8948, 0.664], ["C", "2a", 0.3244, 0.7581, 0.5728], ["C", "2a", 0.3696, 0.1417, 0.004], ["C", "2a", 0.419, 0.8324, 0.7441], ["C", "2a", 0.4215, 0.5608, 0.5624], ["C", "2a", 0.4823, 0, 0.3581], ["C", "2a", 0.4836, 0.1367, 0.2675], ["H", "2a", 0.0025, 0.0396, 0.0147], ["H", "2a", 0.0132, 0.0321, 0.469], ["H", "2a", 0.0797, 0.1386, 0.8503], ["H", "2a", 0.1359, 0.2482, 0.1384], ["H", "2a", 0.1895, 0.375, 0.4539], ["H", "2a", 0.1909, 0.6958, 0.9402], ["H", "2a", 0.2483, 0.4918, 0.2871], ["H", "2a", 0.2428, 0.5525, 0.8331], ["H", "2a", 0.2497, 0.8097, 0.511], ["H", "2a", 0.4178, 0.9403, 0.8144], ["H", "2a", 0.4057, 0.8478, 0.3667], ["H", "2a", 0.423, 0.4542, 0.492], ["H", "2a", 0.4072, 0.0928, 0.2061], ["H", "2a", 0.439, -0.0058, 0.0404], ["O", "2a", 0.0051, 0.8509, 0.047]], "relaxed_in": "r²SCAN+rVV10", "before_relaxation": {"source": "a measured one from the Crystallography Open Database", "space_group": "P2_1", "cell": {"a": 10.504, "b": 4.771, "c": 13.732, "beta": 97.61}, "sites": [["C", "2a", 0.0056, 0, 0.2177], ["C", "2a", 0.0266, 0.4396, 0.6879], ["C", "2a", 0.0407, 0.071, 0.3944], ["C", "2a", 0.0687, 0.3539, 0.87], ["C", "2a", 0.103, 0.1918, 0.2086], ["C", "2a", 0.1276, 0.246, 0.6766], ["C", "2a", 0.1367, 0.2615, 0.384], ["C", "2a", 0.1674, 0.3244, 0.2908], ["C", "2a", 0.2017, 0.4902, 0.8967], ["C", "2a", 0.2147, 0.086, 0.67], ["C", "2a", 0.2919, 0.3079, 0.9578], ["C", "2a", 0.3169, 0.894, 0.6611], ["C", "2a", 0.3217, 0.7506, 0.5728], ["C", "2a", 0.3658, 0.151, 0.0028], ["C", "2a", 0.4131, 0.8449, 0.7401], ["C", "2a", 0.4189, 0.5602, 0.564], ["C", "2a", 0.4866, 0.0118, 0.3577], ["C", "2a", 0.4894, 0.1556, 0.2701], ["H", "2a", 0, 0.0151, 0.0196], ["H", "2a", 0.0201, 0.0285, 0.4581], ["H", "2a", 0.0833, 0.1562, 0.8499], ["H", "2a", 0.1257, 0.2325, 0.1454], ["H", "2a", 0.1819, 0.3497, 0.4403], ["H", "2a", 0.1918, 0.6676, 0.9323], ["H", "2a", 0.2325, 0.4582, 0.2834], ["H", "2a", 0.2377, 0.5362, 0.8356], ["H", "2a", 0.2577, 0.7843, 0.5184], ["H", "2a", 0.4117, 0.9413, 0.8004], ["H", "2a", 0.4199, 0.8809, 0.3638], ["H", "2a", 0.4207, 0.4623, 0.5039], ["H", "2a", 0.424, 0.1238, 0.2165], ["H", "2a", 0.4247, 0.0258, 0.0387], ["O", "2a", 0, 0.8426, 0.0472]]}}, "measured": ["Measured at 100 K: a = 10.504 Å, b = 4.771 Å, c = 13.732 Å and β = 97.61° (ACS Catalysis, 2016; COD 4513847). The relaxed volume is 4.3% smaller. In the measured cell, the relaxed fractional coordinates put every atom but H within 0.13 Å of its measured place, and every H within 0.27 Å. A measured place of H is often rough, above all where it was found with X-rays, which hardly see H and put it too near the atom that it is bonded to."], "notes_on_the_results": {"notes": ["DFT reaches this structure both by itself and after a learned potential has taken the relaxation's first steps. No distortion of lower symmetry was looked for, except any that an order of spins or orbitals brings, so the crystal may be unstable against one.", "The strongest bonds, judged by their lengths, form separate C₁₈H₁₄O groups, and the shortest contact between those is H–O at 1.68 Å. Between atoms other than H it is O–O at 2.67 Å.", "No moments survive from a start with parallel spins.", "The band gap is indirect, from the zone-boundary point k = (0.5, 0.5, 0) to Γ. The least direct gap lies at the zone-boundary point k = (0.5, 0.5, 0). Here k is in the reciprocal axes of the conventional cell."]}, "run_times": {"relaxation_and_ground_state": ["The learned potential PET-MAD, first guess at the structure, which DFT may not use (66 atoms): 28 s on 4 vCPUs (Intel Xeon).", "r²SCAN+rVV10 single point, 2 runs (66 atoms, 16 k-points, spin-polarised): 17 to 22 s each on 16 vCPUs.", "r²SCAN+rVV10 relaxation, 3 runs (66 atoms): from 19 s (70 k-points, 2 steps) to 28 s (16 k-points, 13 steps) on 16 vCPUs (AMD EPYC), summing to 72 s.", "r²SCAN+rVV10 single point with band energies, 3 runs (66 atoms, 16 k-points): from 9 s (bands at 10 k-points) to 88 s (bands at 56 k-points) on 16 vCPUs, summing to 1.9 min.", "Together these used 61 vCPU-minutes."]}}